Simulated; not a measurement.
{"formula": "C13H17ClN4O3", "space_group": "P-1", "property": "refractive index and optical absorption", "method": {"name": "r²SCAN+rVV10 by independent particles, moved to HSE06's gap, without excitons, local fields, phonons or spin–orbit coupling", "program": "dft", "known_error": "In our tests on three crystals of molecules or rare-gas atoms the refractive index was 6 to 9% too high, partly because their relaxed cells are denser than the measured ones."}, "notes": ["Local fields, which are strong in a molecule or a molecular ion, would lower the index most along its bonds, and can halve the birefringence, though they hardly changed a carbonate's.", "The onsets rest on HSE06's gap, which is too narrow in such crystals, and leave out excitons, which lower a real edge and so take back much of that error, or reverse it. In our two tests, that gap lay 0.3 and 0.4 eV above the measured edge of absorption.", "Coordinates of k are in the reciprocal axes of the conventional cell.", "The remaining notes are on the crystal's structure and ground state.", "In a crystal of molecules, the gap in r²SCAN+rVV10 was typically 35 to 45% narrower than by G₀W₀ in our tests."], "values": {"refractive_index_at_long_wavelengths": 1.8, "electronic_permittivity": 3.23, "refractive_index_at_589_nm": 1.87, "refractive_index_at_589_nm_by_polarisation": {"at 30° from a": 1.6, "at 28° from c": 1.89, "at 14° from b": 2.1}, "birefringence_at_long_wavelengths": 0.38, "birefringence_at_589_nm": 0.501, "abbe_number": 11, "onset_of_direct_absorption_at_1_per_μm_eV": 3.25, "onset_above_band_gap_eV": 0.02, "onset_of_direct_absorption_at_10_per_μm_eV": 3.34, "direct_absorption_at_589_nm_per_μm": 0, "efficiency_of_an_ideal_solar_cell_0.5_μm_thick_by_direct_absorption_percent": 2.5}, "structure": {"cell": {"a": 6.994, "b": 9.888, "c": 9.857, "alpha": 84, "beta": 80.09, "gamma": 89.2}, "sites": [["C", "2i", 0.1434, 0.1016, 0.2544], ["C", "2i", 0.189, 0.7828, 0.3481], ["C", "2i", 0.2174, 0.6581, 0.4218], ["C", "2i", 0.2221, 0.8953, 0.4133], ["C", "2i", 0.2482, 0.0959, 0.4849], ["C", "2i", 0.2487, 0.4421, 0.9174], ["C", "2i", 0.2775, 0.8851, 0.546], ["C", "2i", 0.277, 0.6437, 0.5513], ["C", "2i", 0.2959, 0.3463, 0.0368], ["C", "2i", 0.3023, 0.1031, 0.1272], ["C", "2i", 0.3066, 0.7577, 0.6148], ["C", "2i", 0.3159, 0.2788, 0.7634], ["C", "2i", 0.3618, 0.1727, 0.8753], ["H", "2i", 0.0132, 0.0516, 0.2363], ["H", "2i", 0.1027, 0.2045, 0.2783], ["H", "2i", 0.0944, 0.4339, 0.911], ["H", "2i", 0.1034, 0.1954, 0.0123], ["H", "2i", 0.1481, 0.7883, 0.2463], ["H", "2i", 0.1618, 0.2747, 0.7546], ["H", "2i", 0.2086, 0.3703, 0.1339], ["H", "2i", 0.2429, 0.2055, 0.4812], ["H", "2i", 0.2785, 0.5469, 0.9328], ["H", "2i", 0.2969, 0.5433, 0.6018], ["H", "2i", 0.3106, 0.004, 0.0872], ["H", "2i", 0.3182, 0.0715, 0.8573], ["H", "2i", 0.345, 0.7491, 0.7173], ["H", "2i", 0.4034, 0.2592, 0.6649], ["H", "2i", 0.444, 0.1309, 0.1484], ["H", "2i", 0.4501, 0.3502, 0.0433], ["H", "2i", 0.5158, 0.1755, 0.8823], ["O", "2i", 0.1077, 0.5473, 0.2559], ["O", "2i", 0.2206, 0.4249, 0.4191], ["O", "2i", 0.3635, 0.4118, 0.7903], ["N", "2i", 0.1803, 0.5358, 0.3615], ["N", "2i", 0.2056, 0.0332, 0.377], ["N", "2i", 0.2543, 0.2032, 0.0138], ["N", "2i", 0.2916, 0.0123, 0.5878], ["Cl", "2i", 0.1819, 0.8121, 0.9789]], "relaxed_in": "r²SCAN+rVV10", "starting_structure": "a measured one from the Crystallography Open Database"}, "ground_state": {"method": "r²SCAN+rVV10", "program": "dft", "energy_above_hull_meV_per_atom": 287, "magnetic_order": "none"}, "notes_on_the_results": {"notes": ["Every transition is moved up by 0.73 eV, which makes the least direct gap 3.25 eV, as in HSE06. That is also its band gap, to within 0.02 eV.", "The transition across r²SCAN+rVV10's least direct gap, at the zone-boundary point k = (0, 0, 0.5), is forbidden or nearly so: its Kane energy 2|p|²/m is under 0.01 eV. The first transition at that point whose mean Kane energy is 1 eV or more lies 0.19 eV higher. But absorption is strong just above that gap, so the transition across the least direct gap doesn't describe the edge.", "Some polarisation reaches 1 per μm at 3.25 eV, and at 3.57 eV all of them do, a spread of 0.32 eV. The first polarisation lies nearly perpendicular to the ac plane and the last at 31° from a, 80° apart.", "Up to 10 eV, the mean ε₂, smoothed by 0.1 eV, has peaks of 3.4 at 3.5 eV, 3.2 at 5.5 eV, 1.4 at 6.4 eV and 1.9 at 8.7 eV."]}, "run_times": {"this_property": ["HSE06 single point with band energies (76 atoms, 18 k-points, bands at 9 k-points): 79 s on 32 vCPUs (Intel Xeon).", "r²SCAN+rVV10 single point with independent-particle optics (76 atoms, 36 k-points, 285 bands, k·p interpolation between the k-points): 98 s on 16 vCPUs (Intel Xeon).", "r²SCAN+rVV10 single point with independent-particle optics (76 atoms, 36 k-points, 1 k-point for the optics, 103 empty bands): 76 s on 16 vCPUs (Intel Xeon).", "Together these used 89 vCPU-minutes."]}}